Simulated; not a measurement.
{"formula": "Pb2NiWO6", "space_group": "Fm-3m", "property": "band gap", "method": {"name": "HSE06, without phonons or spin–orbit coupling, but for the values that name the coupling", "program": "dft", "known_error": "In our tests on 44 magnetic insulators of 3d metals, HSE06 missed the measured gap, mostly an edge of absorption, by 0.7 eV on average, and was usually too wide."}, "notes": ["Whether the gap is direct is judged in the zone of the magnetic cell, which is twice as large as the crystal's primitive cell and folds its bands.", "Excitations within a partly filled d shell can absorb light far below this gap.", "That is with the moments along c, and is only an estimate, since a magnet's band edges may be other states in the two methods.", "The remaining notes are on the crystal's structure and ground state.", "r²SCAN+U can choose the wrong magnetic order, or give one to a crystal that really has none."], "values": {"band_gap_eV": 3.77, "gap_type": "indirect", "least_direct_gap_eV": 3.9, "band_gap_with_spin_orbit_eV": 3.5, "sizes_of_the_largest_moments_within_atomic_spheres_μB": {"Ni": 1.74}}, "structure": {"cell": {"a": 7.954}, "sites": [["Pb", "8c", 0.25, 0.25, 0.25], ["Ni", "4a", 0, 0, 0], ["W", "4b", 0.5, 0.5, 0.5], ["O", "24e", 0.2587, 0, 0]], "relaxed_in": "r²SCAN+U (U = 2.4 eV on Ni and 3 eV on W)", "starting_structure": "a calculated one from the Materials Cloud three-dimensional crystals database, as copied in the data set Massive Atomic Diversity"}, "ground_state": {"method": "r²SCAN+U", "program": "dft", "energy_above_hull_meV_per_atom": 39, "band_gap_eV": 3.17, "band_gap_with_spin_orbit_eV": 2.9, "magnetic_order": "antiferromagnetic"}, "notes_on_the_results": {"notes": ["The gap with spin–orbit coupling is HSE06's, less the 0.27 eV that the coupling takes from the gap in r²SCAN+U on this structure."]}, "run_times": {"this_property": ["HSE06 single point with band energies (20 atoms, 25 k-points, bands at 3 k-points, spin-polarised): 39 s on 16 vCPUs (AMD EPYC)."]}}